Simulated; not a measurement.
{"formula": "RaAl2O(BO3)2", "space_group": "R32", "property": "refractive index and optical absorption", "method": {"name": "r²SCAN by independent particles, moved to HSE06's gap, without excitons, local fields, phonons or spin–orbit coupling", "program": "dft", "known_error": "In our tests on 54 crystals with direct gaps over 1.2 eV, it missed the refractive index measured below the gap by 3% on average, while Abbe numbers were about a quarter too high, and absorption near the edge was often only half the measured."}, "notes": ["The onsets share the error of HSE06's gap. In our tests on 19 crystals other than halides to which it gave over 6 eV, HSE06 missed the measured gap, mostly an edge of absorption, by 0.65 eV on average, and was usually too narrow.", "The remaining notes are on the crystal's structure and ground state.", "Nearly all the compounds of Ra from which the hull is built are copies of like elements' compounds, so a missing competing phase is likelier than usual.", "The gap in r²SCAN is typically 20 to 30% too narrow, by our tests."], "structure": {"cell": {"a": 5.085, "c": 24.613}, "sites": [["Ra", "3a", 0, 0, 0], ["Al", "6c", 0, 0, 0.4317], ["B", "6c", 0, 0, 0.2628], ["O", "3b", 0, 0, 0.5], ["O", "18f", 0.0256, 0.5481, 0.9326]], "relaxed_in": "r²SCAN", "starting_structure": "a guess, made by putting other elements into another crystal's structure, with its cell estimated from like compounds, by learned potentials and a fit to DFT's volumes"}, "values": {"refractive_index_at_long_wavelengths": 1.54, "electronic_permittivity": 2.38, "refractive_index_at_589_nm": 1.56, "refractive_index_at_589_nm_by_polarisation": {"across c": 1.57, "along c": 1.52}, "birefringence_at_long_wavelengths": 0.045, "birefringence_at_589_nm": 0.047, "abbe_number": 71, "onset_of_direct_absorption_at_1_per_μm_eV": 6.81, "onset_above_band_gap_eV": 0.74, "onset_of_direct_absorption_at_10_per_μm_eV": 8.05, "direct_absorption_at_589_nm_per_μm": 0, "efficiency_of_an_ideal_solar_cell_0.5_μm_thick_by_direct_absorption_percent": 0.0}, "ground_state": {"method": "r²SCAN", "program": "dft", "energy_above_hull_meV_per_atom": 16, "magnetic_order": "none"}, "notes_on_the_results": {"notes": ["Every transition is moved up by 1.14 eV, which makes the least direct gap 6.06 eV, as in HSE06. That is also its band gap.", "The transition across r²SCAN's least direct gap, at Γ, is forbidden or nearly so: its Kane energy 2|p|²/m is under 0.01 eV. The first transition at that point whose mean Kane energy is 1 eV or more lies 1.38 eV higher.", "Direct absorption that is under 1 per μm, but can still matter in a thick piece, begins at the least direct gap of 6.06 eV.", "Some polarisation reaches 1 per μm at 6.62 eV, and at 7.91 eV all of them do, a spread of 1.28 eV. By axis, it is first reached at 6.62 eV across c and 7.91 eV along c.", "Up to 13 eV, the mean ε₂, smoothed by 0.1 eV, has peaks of 2.7 at 10.1 eV, 2.8 at 10.9 eV and 2.4 at 12.6 eV."]}, "run_times": {"this_property": ["HSE06 single point (12 atoms, 32 k-points): 13 s on 16 vCPUs (Intel Xeon).", "r²SCAN single point with independent-particle optics, 2 runs (12 atoms, 108 k-points): 21 s (1 k-point for the optics, 30 empty bands) and 4.9 min (44 empty bands, k·p interpolation between the k-points) on 4 vCPUs (Intel Xeon).", "Together these used 25 vCPU-minutes."]}}